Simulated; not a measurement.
{"formula": "Gd3Co2Ge4", "space_group": "C2/m", "property": "magnetic moments under pressure", "method": {"name": "r²SCAN, from cells of slightly less and more volume with the shape and atoms relaxed, at 0 K", "program": "dft", "known_error": "In our tests of r²SCAN on three strongly magnetic metals, the net moment's fall with pressure was within 12% of the measured one in two of them, but three times too small in YFe₂, and in 29 crystals whose d ln m/d ln V was 1 or more, another meta-GGA found no magnetic order in half, and typically differed by a factor of two in the rest."}, "notes": ["The remaining notes are on the crystal's structure and ground state.", "r²SCAN puts the magnetic metals Cr, Fe and Co too low in energy beside many of their compounds, so one that has been made can seem unstable, most of all where that element is among its competing phases.", "A non-collinear magnetic order, of which none was calculated, may be lower.", "r²SCAN can give a metal moments that are too large, or that the real one lacks, and can choose the wrong order."], "caution": "The crystal's structure or ground state is in some doubt; see the notes after the results.", "values": {"log_moment_slope_with_log_volume": 0.24, "hydrostatic_bulk_modulus_GPa": 94.0}, "structure": {"cell": {"a": 10.719, "b": 4.186, "c": 8.094, "beta": 107.59}, "sites": [["Gd", "2a", 0, 0, 0], ["Gd", "4i", 0.3759, 0, 0.3085], ["Co", "4i", 0.3104, 0, 0.6337], ["Ge", "4i", 0.1002, 0, 0.4007], ["Ge", "4i", 0.289, 0, 0.9201]], "relaxed_in": "r²SCAN", "starting_structure": "a calculated one from the Materials Project"}, "ground_state": {"method": "r²SCAN", "program": "dft", "energy_above_hull_meV_per_atom": 21, "magnetic_order": "antiferromagnetic"}, "notes_on_the_results": {"notes": ["With 2% less and more volume (steps of 0.02 in ln V), and the shape and atoms relaxed, in the same magnetic order, the pressure changes by +1.97 and −1.79 GPa, which is a bulk modulus of 94.0 GPa. Each 1% of volume changes a by 0.40%, b by 0.27% and c by 0.35%, and the angles too.", "The integral of the spin density's size, which is 2.77 μB per atom, changes by −0.48% when squeezed and by +0.47% when stretched, so d ln m/d ln V is 0.24.", "The remaining notes are on the crystal's structure and ground state.", "In its magnetic order, a distortion shifts atoms by up to 0.01 Å, which is averaged out in the structure that is given."]}, "run_times": {"this_property": ["r²SCAN relaxation in a fixed cell, 9 runs (18 atoms, 270 k-points, spin-polarised): from 1.7 min (2 steps) to 3.1 min (5 steps) on 16 vCPUs (AMD EPYC), summing to 23 min."]}}